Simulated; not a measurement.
{"formula": "CaEu(OH)2Cl2", "space_group": "P3m1", "property": "refractive index and optical absorption", "method": {"name": "r²SCAN by independent particles, moved to HSE06's gap, without excitons, local fields, phonons or spin–orbit coupling", "program": "dft", "known_error": "We have no test on magnets, and in our tests on 54 other crystals with direct gaps over 1.2 eV, it missed the refractive index measured below the gap by 3% on average."}, "notes": ["The onsets share the error of HSE06's gap. In our tests on three rock-salt chalcogenides of divalent europium, HSE06's gap was 1 to 1.5 eV narrower than the measured one, and we have no test on its other compounds.", "The remaining notes are on the crystal's structure and ground state.", "r²SCAN can make the volume of a compound of divalent Eu 5% too small.", "r²SCAN puts europium's filled 4f states too high, so the real gap may be much wider than r²SCAN's.", "r²SCAN can choose the wrong magnetic order, or give one to a crystal that really has none."], "caution": "Some of these results are doubtful; see the notes after them.", "structure": {"cell": {"a": 3.987, "c": 9.823}, "sites": [["Ca", "1a", 0, 0, 0], ["Eu", "1b", "1/3", "2/3", 0.5002], ["O", "1c", "2/3", "1/3", 0.4258], ["O", "1c", "2/3", "1/3", 0.9407], ["H", "1c", "2/3", "1/3", 0.3274], ["H", "1c", "2/3", "1/3", 0.8423], ["Cl", "1a", 0, 0, 0.695], ["Cl", "1b", "1/3", "2/3", 0.1814]], "relaxed_in": "r²SCAN", "starting_structure": "a calculated one from the Open Quantum Materials Database"}, "values": {"refractive_index_at_long_wavelengths": 1.73, "electronic_permittivity": 2.99, "refractive_index_at_589_nm": 1.78, "refractive_index_at_589_nm_by_polarisation": {"across c": 1.8, "along c": 1.73}, "birefringence_at_long_wavelengths": 0.044, "birefringence_at_589_nm": 0.069, "abbe_number": 16, "onset_of_direct_absorption_at_1_per_μm_eV": 3.32, "onset_above_band_gap_eV": 0.64, "onset_of_direct_absorption_at_10_per_μm_eV": 3.46, "direct_absorption_at_589_nm_per_μm": 0, "efficiency_of_an_ideal_solar_cell_0.5_μm_thick_by_direct_absorption_percent": 2.1}, "ground_state": {"method": "r²SCAN", "program": "dft", "energy_above_hull_meV_per_atom": 9, "magnetic_order": "ferromagnetic", "kind_of_order_is_decided_in_this_method": false}, "notes_on_the_results": {"notes": ["Every transition is moved up by 1.81 eV, which makes the least direct gap 2.84 eV, as in HSE06. The band gap in HSE06 is 2.69 eV, and without phonons nothing is absorbed between the two.", "The transition across r²SCAN's least direct gap, at Γ, is weak: its Kane energy 2|p|²/m is 0.01 eV, as a mean over polarisations (0.02 across c and 0.00 along c). That is summed over the 6 transitions within about 0.03 eV of the lowest. No transition at that point up to 3.0 eV higher has a mean Kane energy of 1 eV.", "Direct absorption that is under 1 per μm, but can still matter in a thick piece, begins at the least direct gap of 2.84 eV.", "Some polarisation reaches 1 per μm at 3.32 eV, and at 3.44 eV all of them do, a spread of 0.13 eV. By axis, it is first reached at 3.32 eV across c and 3.44 eV along c.", "Up to 10 eV, the mean ε₂, smoothed by 0.1 eV, has peaks of 2.5 at 3.6 eV, 0.52 at 4.3 eV, 0.88 at 4.9 eV and 0.31 at 7.3 eV.", "Sunlight (AM1.5G) offers 4.1 mA/cm² above the band gap of 2.69 eV, of which a film 500 nm thick on a mirror, with no reflection at its front, absorbs 1.0 by direct transitions. With only the radiative loss of a perfect absorber with that gap, a film's efficiency would be 2.1%. That is as uncertain as the absorption near the edge.", "The shift exceeds the gap that it corrects, so the strength of the absorption near the edge is uncertain. Where that absorption is strong, the index is uncertain too, even at long wavelengths. In a magnet one shift for all transitions is crude, and those within an ion's own shell, which colour many such crystals, are missing. r²SCAN misplaces the f levels of Eu, so the transitions from or to them are unreliable.", "The remaining notes are on the crystal's structure and ground state.", "The magnetic order is undecided, since the lowest states are too close to rank with confidence.", "The gap depends on the order: in r²SCAN and on the same k-points, another state, with opposed spins and no net moment, has a gap that is 0.07 eV wider."]}, "run_times": {"this_property": ["HSE06 single point with band energies (8 atoms, 81 k-points, bands at 4 k-points, spin-polarised): 17 s on 16 vCPUs (AMD EPYC).", "r²SCAN single point with independent-particle optics (8 atoms, 400 k-points, 76 bands, k·p interpolation between the k-points, spin-polarised): 2.2 min on 4 vCPUs (Intel Xeon).", "r²SCAN single point with independent-particle optics (8 atoms, 400 k-points, 1 k-point for the optics, 29 empty bands, spin-polarised): 98 s on 4 vCPUs (Intel Xeon).", "Together these used 20 vCPU-minutes."]}}